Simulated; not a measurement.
{"material": "amorphous Hf₅₁La₄₉ oxide", "family": "amorphous high-κ oxides", "design": {"base": "La", "second": "Hf", "second_percent": 51, "third": null, "third_percent": 0, "fourth": null, "fourth_percent": 0, "nitrogen": 0}, "nominal_atomic_percent": {"Hf": 18.51, "La": 17.79, "O": 63.7}, "method": "One cell of this glass, which learned potentials quenched from the melt and DFT then relaxed. One cell's values scatter about the glass's. Springs kept the hot anions from pairing. So fast a quench leaves more disorder than a real glass has, and the composition may really crystallise or unmix. VASP then calculated the cells in r²SCAN+rVV10 at one k-point, without spin. A cell counts as relaxed if no force is over 0.15 eV/Å. A learned potential proposes how the ions follow a strain or a field, and directions in which it slides are pinned. That can leave one cell's modulus a fifth too high. The moduli are Voigt's averages, an upper bound. Neighbours are counted within 1.32 times the cation's usual distance to its three nearest anions, and their means are over the cations. The mean bond length averages each kind of bond's median. The formation energy is from the elements' crystals and molecules, whose runs had their own cutoff and k-meshes, with no correction. The electrons' responses are plain r²SCAN's. The spectrum is of independent electrons on a finer mesh, with the empty bands raised by HSE06's shift. Tauc's line is fitted where α is 30,000 to 200,000 per cm, and no gap is given where it ends well below the cells' lowest transitions. The index is at 633 nm, from ε∞ in a finite field, with that spectrum's dispersion.", "check_against_measurements": {"summary": "Against measurements on dense films and bulk glasses of oxides and oxynitrides, this method's mean error, and its root-mean-square error in a change, were: density 1% low and 5% (45 cases); Young's modulus 18% low and 21% (29 cases); index 1% high and 3% (34 cases); dielectric constant κ 3% low and 37% (76 cases); Tauc gap 13% low and 23% (31 cases, and 1 with no value). Over amorphous materials of all sorts, they were 1% high and 2% for 50 bond lengths, and 1% high and 13% for 53 coordination numbers. No formation energy or thermal conductivity was compared.", "properties": {"density": {"bar": "met", "least_change_taken_as_resolved": "12%"}, "Young's modulus": {"bar": "missed, with an error in a change of 21% (23% among films), against a bar of 11% and 64% for predicting no change", "least_change_taken_as_resolved": "26%"}, "refractive index": {"bar": "missed, with an error in a change of 4.1% among films, against a bar of 3.5% and 19% for predicting no change", "least_change_taken_as_resolved": "7%"}, "dielectric constant κ": {"bar": "missed, with an error in a change of 37% (45% among films), against a bar of 15% and 90% for predicting no change", "least_change_taken_as_resolved": "57%"}, "Tauc gap": {"bar": "missed, with an error in a change of 23%, against a bar of 9% and 39% for predicting no change", "least_change_taken_as_resolved": "26%"}, "mean bond length": {"bar": "missed, with an error in a change of 2.7% among films, against a bar of 2% and 22% for predicting no change", "least_change_taken_as_resolved": "4%"}, "mean coordination number": {"bar": "missed, with an error in a change of 13% (15% among films), against a bar of 10% and 69% for predicting no change", "least_change_taken_as_resolved": "17%"}}}, "known_limit": "In the comparison with measurements, five of nine films with much La or Zr had a calculated κ of 1.6 to 1.8 times the measured one, though two of LaLuO₃ had a third too little. So a rise in κ that comes from adding either may not be real.", "atoms_in_the_cell": {"Hf": 18, "La": 18, "O": 63}, "density_g_per_cm3": 7.664, "youngs_modulus_gpa": 106.414, "mean_coordination": 6.528, "mean_bond_length_angstrom": 2.306, "formation_energy_ev_per_atom": -3.773, "bulk_modulus_gpa": 99.892, "shear_modulus_gpa": 40.233, "failures": [], "structure_from_the_learned_potential": {"cubic_cell_side_angstrom": 11.345, "positions_angstrom": {"Hf": [[4.156, 0.692, 1.814], [5.694, 2.627, 10.463], [4.296, 8.725, 11.201], [8.061, 4.672, 9.278], [1.831, 2.579, 10.6], [9.879, 4.209, 6.158], [6.276, 5.042, 6.781], [1.019, 1.818, 2.368], [9.471, 1.776, 3.65], [1.047, 2.558, 6.95], [3.644, 4.101, 1.855], [0.817, 5.041, 3.738], [1.128, 6.669, 0.664], [10.419, 9.997, 1.77], [5.617, 10.37, 5.06], [0.206, 5.135, 9.228], [9.346, 10.163, 4.781], [10.085, 10.494, 8.205]], "La": [[0.34, 7.307, 6.499], [7.576, 7.946, 6.744], [9.704, 4.34, 1.005], [7.109, 10.173, 1.734], [9.038, 6.994, 3.537], [3.682, 5.123, 9.068], [6.797, 3.831, 3.436], [7.448, 1.777, 6.863], [6.207, 6.27, 0.657], [3.718, 0.961, 8.181], [9.344, 8.092, 10.591], [3.848, 7.158, 3.631], [1.312, 10.147, 10.583], [3.783, 8.358, 7.485], [9.522, 1.442, 10.645], [6.612, 10.438, 9.268], [3.759, 2.386, 4.976], [1.464, 10.548, 4.863]], "O": [[5.884, 1.313, 8.875], [10.457, 5.691, 4.816], [1.654, 6.241, 8.271], [11.343, 8.533, 0.734], [5.887, 9.599, 7.046], [4.924, 7.984, 1.719], [7.954, 5.421, 2.206], [10.937, 6.274, 10.748], [10.9, 9.371, 3.661], [4.773, 2.634, 2.776], [5.156, 0.72, 6.005], [0.693, 3.966, 5.628], [8.703, 3.263, 4.783], [9.512, 8.263, 5.643], [1.778, 6.556, 4.662], [8.149, 3.953, 7.304], [7.233, 5.971, 5.243], [0.483, 11.344, 1.314], [5.861, 3.426, 5.644], [2.803, 2.243, 1.057], [5.415, 11.148, 3.161], [10.383, 2.432, 6.919], [6.417, 9.07, 11.101], [1.035, 3.296, 8.842], [8.487, 9.175, 8.565], [3.557, 10.422, 0.829], [4.663, 6.218, 6.915], [8.514, 0.486, 8.606], [7.355, 6.262, 8.159], [8.731, 8.488, 1.777], [4.103, 9.8, 9.38], [4.082, 9.159, 4.974], [8.187, 6.004, 10.789], [2.413, 5.835, 2.095], [11.107, 5.978, 2.179], [2.635, 0.744, 3.284], [7.618, 3.162, 10.657], [11.062, 0.322, 9.446], [5.654, 1.049, 0.406], [3.735, 2.847, 9.783], [1.794, 4.845, 10.886], [9.913, 3.931, 9.855], [11.308, 0.904, 3.884], [3.096, 3.11, 7.073], [4.959, 4.24, 0.3], [10.934, 3.265, 2.964], [2.2, 0.795, 9.87], [9.049, 11.115, 2.884], [1.98, 0.902, 6.314], [4.963, 5.295, 2.855], [1.845, 9.047, 6.656], [8.417, 0.615, 5.158], [7.36, 9.404, 4.495], [8.494, 2.444, 2.063], [10.327, 5.599, 7.674], [11.087, 8.983, 9.086], [4.714, 6.946, 10.215], [5.987, 4.155, 8.81], [10.631, 10.602, 6.291], [0.184, 2.497, 0.478], [2.181, 3.497, 3.299], [9.121, 10.568, 0.152], [2.393, 7.975, 11.2]]}}, "structure_relaxed_by_dft": {"cubic_cell_side_angstrom": 11.335, "positions_angstrom": {"Hf": [[4.155, 0.699, 1.809], [5.701, 2.623, 10.448], [4.296, 8.724, 11.196], [8.071, 4.658, 9.279], [1.834, 2.58, 10.593], [9.874, 4.194, 6.157], [6.288, 5.029, 6.782], [1.019, 1.814, 2.366], [9.458, 1.77, 3.647], [1.048, 2.556, 6.952], [3.634, 4.104, 1.858], [0.799, 5.029, 3.73], [1.109, 6.667, 0.67], [10.419, 9.994, 1.761], [5.611, 10.363, 5.042], [0.22, 5.137, 9.229], [9.349, 10.145, 4.772], [10.084, 10.479, 8.187]], "La": [[0.326, 7.295, 6.5], [7.538, 7.94, 6.742], [9.68, 4.343, 1.006], [7.101, 10.165, 1.732], [9.015, 6.99, 3.545], [3.681, 5.108, 9.049], [6.789, 3.83, 3.436], [7.432, 1.773, 6.843], [6.195, 6.263, 0.663], [3.711, 0.949, 8.177], [9.317, 8.095, 10.584], [3.817, 7.165, 3.635], [1.327, 10.115, 10.565], [3.77, 8.344, 7.503], [9.546, 1.438, 10.607], [6.613, 10.439, 9.261], [3.743, 2.394, 4.97], [1.478, 10.528, 4.866]], "O": [[5.892, 1.32, 8.856], [10.446, 5.677, 4.816], [1.659, 6.252, 8.264], [0.011, 8.526, 0.738], [5.869, 9.614, 7.036], [4.94, 7.997, 1.723], [7.931, 5.425, 2.21], [10.924, 6.286, 10.731], [10.902, 9.352, 3.65], [4.769, 2.629, 2.771], [5.153, 0.729, 5.973], [0.692, 3.955, 5.619], [8.682, 3.235, 4.803], [9.494, 8.254, 5.654], [1.771, 6.546, 4.662], [8.142, 3.941, 7.303], [7.249, 5.965, 5.251], [0.486, 0.006, 1.289], [5.84, 3.435, 5.636], [2.8, 2.241, 1.061], [5.415, 11.133, 3.141], [10.374, 2.417, 6.925], [6.422, 9.059, 11.086], [1.041, 3.301, 8.836], [8.476, 9.171, 8.548], [3.551, 10.429, 0.807], [4.692, 6.23, 6.932], [8.52, 0.486, 8.581], [7.389, 6.251, 8.149], [8.737, 8.48, 1.764], [4.064, 9.8, 9.38], [4.047, 9.18, 4.944], [8.178, 5.989, 10.792], [2.385, 5.816, 2.097], [11.076, 5.969, 2.177], [2.639, 0.737, 3.28], [7.634, 3.136, 10.641], [11.075, 0.326, 9.4], [5.662, 1.04, 0.397], [3.74, 2.831, 9.786], [1.783, 4.843, 10.876], [9.922, 3.936, 9.855], [11.294, 0.882, 3.869], [3.087, 3.116, 7.088], [4.955, 4.234, 0.3], [10.914, 3.259, 2.98], [2.186, 0.799, 9.851], [9.045, 11.106, 2.873], [1.991, 0.903, 6.309], [4.937, 5.3, 2.863], [1.835, 9.047, 6.674], [8.407, 0.595, 5.156], [7.351, 9.388, 4.485], [8.46, 2.457, 2.085], [10.324, 5.576, 7.672], [11.074, 8.965, 9.078], [4.697, 6.958, 10.182], [5.992, 4.157, 8.813], [10.638, 10.588, 6.275], [0.182, 2.504, 0.485], [2.171, 3.488, 3.292], [9.126, 10.561, 0.133], [2.403, 7.966, 11.229]]}}, "run_times": ["melt and quench on the learned potential PET-MAD-S 1.6 (with VASP's single points, to correct its pressure), 4 runs (102 atoms): 7,450 to 8,497 s each on 4 vCPUs (AMD EPYC).", "r²SCAN+rVV10 relaxation in VASP, 6 runs (99 to 102 atoms): 528 to 1,577 s each on 16 vCPUs (AMD EPYC, Intel Xeon).", "r²SCAN response to a field in VASP, 4 runs (99 to 102 atoms): 2,200 to 4,049 s each on 16 vCPUs (AMD EPYC, Intel Xeon).", "r²SCAN+rVV10 force constants in VASP, 4 runs (99 to 102 atoms): 1,281 to 1,768 s each on 16 vCPUs (AMD EPYC).", "r²SCAN+rVV10 elastic constants in VASP, 6 runs (99 to 102 atoms): 1,437 to 4,310 s each on 16 vCPUs (AMD EPYC).", "HSE06 levels in VASP, 4 runs (99 to 102 atoms): 475 to 805 s each on 16 vCPUs (AMD EPYC, Intel Xeon).", "r²SCAN optical spectrum in VASP, 4 runs (99 to 102 atoms): 879 to 1,718 s each on 16 vCPUs (AMD EPYC, Intel Xeon).", "melt and quench on the learned potential PET-MAD-S 1.6, 2 runs (99 atoms): 11,687 to 11,914 s each on 4 vCPUs (AMD EPYC)."]}